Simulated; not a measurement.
{"formula": "Ti3V2Zn", "space_group": "P4/mmm", "property": "plasma frequency and Fermi velocity", "method": {"name": "r²SCAN", "program": "The DFT code and BoltzTraP2 26.3.1", "known_error": "In our tests on 28 metals, its plasma frequencies missed the measured ones by 13% in the median and were mostly too high, most of all in the magnets Fe and FeSn, at 1.7 and 2.6 times the measured."}, "notes": ["BoltzTraP2 interpolated the bands from 276 irreducible k-points. The sums over the Fermi surface are at 300 K, without spin–orbit coupling. The plasma frequency is Drude's, unscreened. All electrons are taken to have one mean free path λ, which isn't calculated. Correlations that make electrons heavier are left out.", "These are the figures of the magnetic order that is given, and can change much with that order.", "The remaining notes are on the crystal's structure and ground state.", "r²SCAN can give a metal moments that are too large, or that the real one lacks, and can choose the wrong order.", "r²SCAN's large moments on V made several metals' volumes over 5% too large in our tests."], "structure": {"cell": {"a": 3.171, "c": 9.484}, "sites": [["Ti", "1a", 0, 0, 0], ["Ti", "2g", 0, 0, 0.3363], ["V", "2h", 0.5, 0.5, 0.1674], ["Zn", "1d", 0.5, 0.5, 0.5]], "relaxed_in": "r²SCAN", "starting_structure": "a calculated one from the Alexandria database"}, "values": {"plasma_frequency_eV": 1.63, "rms_fermi_velocity_1e5_m_per_s": 2.29, "resistivity_times_mean_free_path_1e-16_ohm_m2": 45.8, "lowest_plasma_frequency_eV": 1.62, "highest_plasma_frequency_eV": 1.66, "resistivity_times_mean_free_path_along_best_axis_1e-16_ohm_m2": 42.9, "resistivity_times_mean_free_path_along_worst_axis_1e-16_ohm_m2": 47.4}, "ground_state": {"method": "r²SCAN", "program": "dft", "energy_above_hull_meV_per_atom": 0, "magnetic_order": "antiferromagnetic"}, "notes_on_the_results": {"notes": ["The plasma frequency is 1.62 eV in the ab plane and 1.66 along c, with a root mean square of 1.63. On their own k-mesh, these sums have 0.31 states per eV and atom at the Fermi level.", "The resistivity times λ is 47.4 × 10⁻¹⁶ Ω m² in the ab plane and 42.9 along c, with a harmonic mean of 45.8."]}, "run_times": {"this_property": ["r²SCAN single point with band energies, 5 runs (12 atoms, 486 k-points, spin-polarised): from 17 s (bands at 50 k-points) to 49 s (bands at 320 k-points) on 16 vCPUs (AMD EPYC), summing to 2.9 min.", "BoltzTraP2, band interpolation and Boltzmann transport, 3 runs (12 atoms, 24 bands): from 4 s (50 irreducible k-points) to 5 s (276 irreducible k-points) on 4 vCPUs (AMD EPYC), summing to 14 s.", "Together these used 47 vCPU-minutes."]}}